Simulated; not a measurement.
{"formula": "AgCuFeF6", "space_group": "C2/c", "property": "phonon spectrum", "method": {"name": "harmonic phonons by finite displacements in r²SCAN+U", "program": "The DFT code for the forces and phonopy 4.13 for the interpolation, with our own scripts for the force constants and sums", "known_error": "In our tests of r²SCAN on magnetic insulators, mostly with a U, the highest optical frequency at Γ, without any longitudinal shift, was typically 1% from the measured one and at worst 35% (17 crystals), and the entropy, which lacks the spins' part, up to 22% too low (4)."}, "notes": ["The force constants are from frozen waves at 6 distinct wavevectors, on a superlattice that is at least 10 Å across.", "The LO–TO splitting is from Born charges and ε∞ found by perturbation theory with PBEsol+U, on the crystal as relaxed in PBEsol+U, with a U of 7 eV on Cu and 3.5 eV on Fe, so the longitudinal modes and the highest frequency are less sure than the rest.", "The optical frequencies at Γ are without the shift of the longitudinal modes.", "The sums over the modes are given whether or not the crystal survives to each temperature, and leave out anharmonicity, thermal expansion and the spins' part.", "An instability between the calculated wavevectors could be missed, as could a weak one to a uniform strain.", "The Debye temperature is that of a Debye spectrum with the same mean frequency, and can lie far from the usual one, which rests on the sound waves.", "The dispersion's lines are in the reciprocal axes of the conventional cell, and run from Γ up to the wave that doubles the primitive cell. A point with * is interpolated, which is least sure for the lowest branches, and can make a real mode imaginary. At ζ = 0 the longitudinal modes have their shift for that direction.", "Wavevectors q are in the reciprocal axes of the conventional cell. After ≡ comes the shortest equivalent one.", "The remaining notes are on the crystal's structure and ground state.", "r²SCAN+U can choose the wrong magnetic order, or give one to a crystal that really has none."], "caution": "The crystal's structure or ground state is in some doubt; see the notes after the results.", "values": {"has_imaginary_modes": false, "highest_frequency_cm-1": 551, "optical_frequencies_at_gamma_cm-1": [48, 51, 69, 70, 71, 74, 90, 91, 98, 105, 108, 122, 131, 131, 136, 173, 174, 177, 179, 187, 187, 193, 199, 213, 219, 242, 244, 258, 266, 270, 272, 275, 282, 336, 337, 345, 347, 399, 400, 403, 404, 434, 435, 436, 447, 463, 468, 494, 517, 522, 532], "highest_longitudinal_frequency_at_gamma_cm-1": 551, "frequencies_at_zone_boundary_cm-1": {"q = (0, 0, 1/2)": [28, 28, 30, 30, 48, 48, 83, 83, 88, 88, 94, 94, 103, 103, 126, 126, 134, 134, 176, 176, 179, 179, 187, 187, 195, 195, 218, 218, 243, 243, 260, 260, 272, 272, 281, 281, 340, 340, 342, 342, 400, 400, 404, 404, 435, 435, 450, 450, 466, 466, 519, 519, 534, 534], "q = (1, 0, 0) ≡ (0, 1, 0)": [30, 34, 52, 58, 66, 71, 76, 82, 83, 86, 89, 104, 107, 123, 127, 131, 136, 146, 161, 170, 173, 174, 182, 184, 194, 194, 208, 212, 218, 227, 261, 266, 276, 280, 283, 287, 356, 356, 356, 366, 407, 409, 419, 423, 428, 428, 452, 459, 469, 471, 492, 503, 534, 550], "q = (1/2, 1/2, 0)": [33, 40, 42, 53, 68, 69, 74, 77, 78, 82, 85, 109, 118, 130, 138, 146, 147, 153, 153, 161, 170, 177, 179, 180, 182, 200, 220, 228, 237, 246, 254, 257, 270, 278, 286, 298, 346, 352, 357, 363, 407, 408, 415, 422, 427, 433, 450, 454, 466, 479, 507, 511, 528, 528], "q = (1/2, 1/2, 1/2)": [41, 41, 47, 51, 55, 62, 72, 77, 77, 84, 101, 101, 122, 129, 142, 142, 148, 152, 156, 159, 165, 174, 180, 180, 191, 194, 222, 225, 242, 242, 253, 259, 271, 276, 290, 294, 348, 348, 359, 364, 405, 408, 418, 419, 428, 434, 454, 456, 466, 479, 494, 519, 526, 530], "q = (1, 0, 1/2) ≡ (0, 1, 1/2)": [43, 43, 48, 48, 64, 64, 80, 80, 88, 88, 94, 94, 117, 117, 126, 126, 142, 142, 165, 165, 174, 174, 185, 185, 190, 190, 210, 210, 224, 224, 263, 263, 278, 278, 285, 285, 352, 352, 364, 364, 408, 408, 420, 420, 428, 428, 456, 456, 469, 469, 499, 499, 542, 542]}, "dispersion_cm-1": {"(ζ, 0, 0)": {"ζ = 0": [0, 0, 0, 48, 51, 69, 70, 72, 75, 90, 94, 98, 105, 108, 122, 131, 131, 143, 173, 177, 179, 187, 187, 193, 199, 199, 219, 222, 242, 244, 258, 266, 270, 273, 275, 304, 336, 337, 346, 347, 399, 403, 404, 432, 434, 435, 447, 453, 463, 468, 517, 520, 522, 532], "ζ = 1/2*": [42, 50, 53, 64, 67, 70, 70, 73, 78, 84, 89, 104, 116, 122, 132, 134, 145, 152, 156, 157, 167, 170, 174, 180, 209, 213, 225, 228, 235, 236, 248, 252, 275, 281, 288, 289, 349, 355, 362, 365, 408, 410, 413, 414, 431, 443, 449, 450, 467, 468, 510, 514, 525, 528], "ζ = 1": [30, 34, 52, 58, 66, 71, 76, 82, 83, 86, 89, 104, 107, 123, 127, 131, 136, 146, 161, 170, 173, 174, 182, 184, 194, 194, 208, 212, 218, 227, 261, 266, 276, 280, 283, 287, 356, 356, 356, 366, 407, 409, 419, 423, 428, 428, 452, 459, 469, 471, 492, 503, 534, 550]}, "(0, ζ, 0)": {"ζ = 0": [0, 0, 0, 48, 51, 69, 70, 71, 74, 91, 95, 98, 105, 112, 123, 131, 131, 136, 174, 177, 179, 179, 187, 187, 193, 199, 213, 219, 242, 249, 258, 266, 270, 272, 275, 282, 336, 337, 345, 347, 399, 400, 404, 424, 434, 436, 447, 463, 468, 486, 494, 517, 532, 551], "ζ = 1/2*": [21, 38, 41, 54, 58, 71, 73, 78, 79, 85, 96, 98, 109, 116, 120, 129, 130, 134, 166, 168, 174, 184, 185, 189, 192, 199, 212, 218, 231, 243, 259, 262, 264, 273, 285, 286, 346, 347, 350, 351, 402, 403, 419, 426, 429, 445, 447, 463, 464, 480, 492, 512, 525, 551], "ζ = 1": [30, 34, 52, 58, 66, 71, 76, 82, 83, 86, 89, 104, 107, 123, 127, 131, 136, 146, 161, 170, 173, 174, 182, 184, 194, 194, 208, 212, 218, 227, 261, 266, 276, 280, 283, 287, 356, 356, 356, 366, 407, 409, 419, 423, 428, 428, 452, 459, 469, 471, 492, 503, 534, 550]}, "(0, 0, ζ)": {"ζ = 0": [0, 0, 0, 48, 51, 69, 70, 73, 82, 90, 92, 100, 105, 108, 122, 131, 131, 137, 173, 177, 177, 179, 187, 188, 193, 199, 217, 219, 242, 244, 258, 266, 270, 272, 275, 284, 336, 337, 346, 347, 399, 402, 403, 404, 434, 435, 447, 452, 463, 468, 517, 522, 530, 532], "ζ = 1/4*": [14, 15, 25, 41, 44, 63, 76, 80, 85, 90, 90, 101, 102, 106, 123, 129, 132, 136, 174, 177, 178, 179, 187, 188, 193, 198, 217, 219, 243, 244, 258, 263, 271, 272, 278, 283, 337, 338, 345, 345, 400, 401, 403, 404, 434, 435, 448, 452, 464, 467, 517, 521, 531, 533], "ζ = 1/2": [28, 28, 30, 30, 48, 48, 83, 83, 88, 88, 94, 94, 103, 103, 126, 126, 134, 134, 176, 176, 179, 179, 187, 187, 195, 195, 218, 218, 243, 243, 260, 260, 272, 272, 281, 281, 340, 340, 342, 342, 400, 400, 404, 404, 435, 435, 450, 450, 466, 466, 519, 519, 534, 534]}}, "density_of_states": {"bin_width_cm-1": 40, "percent_of_modes": [3, 13, 9, 9, 13, 7, 9, 4, 6, 2, 11, 8, 4, 4]}, "mean_frequency_cm-1": 249, "mean_frequency_by_element_cm-1": {"Ag": 83, "Cu": 203, "Fe": 267, "F": 281}, "debye_temperature_of_the_mean_frequency_K": 477, "widest_gap_cm-1": 27, "branch_groups": [{"branches": 36, "range_cm-1": [0, 309], "kinetic_energy_percent": {"F": 59, "Ag": 17, "Cu": 13, "Fe": 11}}, {"branches": 4, "range_cm-1": [336, 381], "kinetic_energy_percent": {"F": 95}}, {"branches": 14, "range_cm-1": [399, 551], "kinetic_energy_percent": {"F": 77, "Fe": 14}}], "zero_point_energy_meV_per_atom": 46.2, "vibrational_free_energy_meV_per_atom": {"50 K": 46, "100 K": 42, "200 K": 27, "298 K": 2, "600 K": -114, "1000 K": -325}, "vibrational_entropy_J_per_K_mol_atoms": {"50 K": 3.5, "100 K": 9.5, "200 K": 20.1, "298 K": 28.1, "600 K": 44.2, "1000 K": 56.6}, "isochoric_heat_capacity_J_per_K_mol_atoms": {"50 K": 5.8, "100 K": 11.8, "200 K": 18.6, "298 K": 21.5, "600 K": 24.0, "1000 K": 24.6}, "isochoric_specific_heat_at_298_K_J_per_g_K": 0.568, "mean_on_site_force_constant_N_per_m": {"Ag": 56, "Cu": 225, "Fe": 321, "F": 111}, "rms_displacement_along_one_axis_at_298_K_Å": {"Ag": 0.133, "Cu": 0.123, "Fe": 0.117, "F": 0.149}, "rms_displacement_along_one_axis_at_0_K_Å": {"Ag": 0.048, "Cu": 0.048, "Fe": 0.046, "F": 0.069}, "rms_displacement_by_axis_at_298_K_Å": {"Ag": {"a": 0.142, "b": 0.136, "c": 0.12}, "Cu": {"a": 0.112, "b": 0.105, "c": 0.149}, "Fe": {"a": 0.108, "b": 0.104, "c": 0.138}, "F": {"a": 0.144, "b": 0.14, "c": 0.164}}}, "structure": {"cell": {"a": 5.482, "b": 8.914, "c": 10.154, "beta": 91.49}, "sites": [["Ag", "4a", 0, 0, 0], ["Cu", "4e", 0, 0.3313, 0.25], ["Fe", "4e", 0, 0.6687, 0.25], ["F", "8f", 0.1275, 0.4955, 0.3538], ["F", "8f", 0.1527, 0.192, 0.8663], ["F", "8f", 0.1896, 0.181, 0.3444]], "relaxed_in": "r²SCAN+U (U = 2.5 eV on Fe)", "starting_structure": "a calculated one from the Alexandria database"}, "ground_state": {"method": "r²SCAN+U", "program": "dft", "energy_above_hull_meV_per_atom": 41, "magnetic_order": "antiferromagnetic"}, "notes_on_the_results": {"notes": ["The zone's boundary is listed only where a wave doubles the cell. The softest mode there has 37% of its kinetic energy on F, 25% on Ag, 20% on Cu and 17% on Fe.", "The forces are those of its calculated antiferromagnetic order at 0 K.", "The remaining notes are on the crystal's structure and ground state.", "The crystal's relaxation began in space group P-31c with 18 atoms in the primitive cell, and didn't keep that symmetry.", "The crystal has moments on Cu, which has no U, and in our tests on such compounds the gap in r²SCAN+U was typically a third of HSE06's."]}, "run_times": {"this_property": ["r²SCAN+U single point, 134 runs (spin-polarised): from 63 s (36 atoms, 64 k-points) to 5.6 min (72 atoms, 32 k-points) on 16 vCPUs, summing to 6.7 h.", "PBEsol+U single point, 3 runs (36 atoms, spin-polarised): from 13 s (24 k-points) to 36 s (90 k-points) on 16 vCPUs (AMD EPYC), summing to 64 s.", "PBEsol+U search for the lowest filling of the orbitals (36 atoms, 6 k-points, spin-polarised, light settings): 3.2 min on 4 vCPUs (AMD EPYC).", "PBEsol+U relaxation (36 atoms, 24 k-points, spin-polarised, 6 steps): 34 s on 16 vCPUs (AMD EPYC).", "PBEsol+U single point with band energies, 2 runs (36 atoms, 90 k-points, spin-polarised): 35 s (bands at 33 k-points) and 79 s (bands at 75 k-points) on 16 vCPUs (AMD EPYC).", "PBEsol+U DFPT permittivity and Born charges with their ground state (36 atoms, 54 k-points, further k-points of its own for the field's response, spin-polarised): 3.5 min on 16 vCPUs (AMD EPYC).", "phonopy, phonon spectrum and thermal properties from given force constants (18 atoms): 12 s on 4 vCPUs (Intel Xeon).", "phonopy, phonon density of states from given force constants (18 atoms): 5 s on 4 vCPUs (Intel Xeon).", "phonopy, phonon dispersion from given force constants (18 atoms): 1 s on 4 vCPUs (Intel Xeon).", "Together these used 109 vCPU-hours."]}}